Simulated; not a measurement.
{"formula": "SrPdP", "space_group": "P-6m2", "property": "relaxed structure and formation energy", "method": {"name": "r²SCAN", "program": "dft", "known_error": "On compounds other than oxides and halides in our tests, it missed measured formation enthalpies by 0.06 eV per atom and volumes by 1.6% on average. Its competing phases and elements may have used any of our builds. Put on one zero, their energies agreed within 0.13 meV per atom in nine of ten, but about one magnetic run in fifty ended in another state."}, "notes": ["A learned potential took the relaxation's first steps, and DFT finished it. No distortion of lower symmetry was looked for, except any that an order of spins or orbitals brings, so the crystal may be unstable against one.", "The hull is built from a list of measured and predicted phases of these elements, in the same method. Most of those were relaxed by a learned potential and then loosely by DFT, which in a few left the potential's cell as it was.", "In our tests the cohesive energies of 22 transition metals missed by 0.4 eV per atom on average, and a compound carries its elements' errors in proportion.", "The states at the Fermi level are averaged over about 0.1 eV.", "The formation energy is relative to fcc Sr (ferromagnetic in r²SCAN, unlike the real metal; the moments lower that metal by about 8 meV per Sr atom), fcc Pd (ferromagnetic in r²SCAN, unlike the real metal; the moments lower that metal by about 10 meV per Pd atom) and black P (measured enthalpies usually start from red P or else from white P, which lies higher)."], "caution": "Some of these results are doubtful; see the notes after them.", "values": {"formation_energy_eV_per_atom": -1.116, "energy_above_hull_meV_per_atom": 0, "cohesive_energy_eV_per_atom": 4.21, "band_gap_eV": 0.0, "states_at_fermi_level_per_eV_per_atom": 0.4, "unenhanced_sommerfeld_coefficient_mJ_per_K2_per_mol_of_atoms": 0.94, "density_g_per_cm3": 5.65, "volume_Å3_per_atom": 22.06, "magnetic_order": "none", "dimensions_of_bonding": 3, "is_polar": false, "nearest_neighbours_Å": {"Pd–P": 2.39, "Sr–P": 3.27}, "neighbours": {"Sr": "6 P at 3.27 Å and 6 Pd at 3.27 Å [SrP₆ trigonal prism]", "Pd": "3 P at 2.39 Å [PdP₃ trigonal plane]", "P": "3 Pd at 2.39 Å and 6 Sr at 3.27 Å [PPd₃Sr₆ tricapped trigonal prism]"}, "lowest_mixture_of_other_formulas": [{"formula": "Sr5Pd6P6", "space_group": "Pmma", "share_of_atoms": 0.63, "formation_energy_eV_per_atom": -1.072, "structure_is_by_analogy": true}, {"formula": "Sr3P2", "space_group": "I-42d", "share_of_atoms": 0.185, "formation_energy_eV_per_atom": -1.259, "structure_is_from": "the Materials Project"}, {"formula": "SrPd3P", "space_group": "I4_1md", "share_of_atoms": 0.185, "formation_energy_eV_per_atom": -0.86, "structure_is_from": "OQMD"}], "energy_above_that_mixture_meV_per_atom": -49}, "structure": {"cell": {"a": 4.133, "c": 4.472}, "sites": [["Sr", "1a", 0, 0, 0], ["Pd", "1d", "1/3", "2/3", 0.5], ["P", "1f", "2/3", "1/3", 0.5]], "relaxed_in": "r²SCAN", "before_relaxation": {"source": "a calculated one from the Alexandria database", "space_group": "P-6m2", "cell": {"a": 4.151, "c": 4.505}, "sites": [["Sr", "1a", 0, 0, 0], ["Pd", "1d", "1/3", "2/3", 0.5], ["P", "1f", "2/3", "1/3", 0.5]]}}, "notes_on_the_results": {"notes": ["Through its 6 P, Sr shares faces with 2 Sr, edges with 6 Sr and 6 Pd, and corners with 12 Sr (Sr–P–Sr 137°) and 6 Pd. Through its 3 P, Pd shares edges with 6 Sr, and corners with 6 Sr and 6 Pd (Pd–P–Pd 120°).", "Another structure of this formula, one built by analogy with a form of SrPdAs, in space group P6_3/mmc, lies 1 meV per atom below the crystal, which counts as a tie, and has nearly the same volume.", "The relaxed crystal is itself among the listed phases, one built by analogy with a form of SrPtP.", "No lower state came from starting with parallel spins."]}, "run_times": {"relaxation_and_ground_state": ["The learned potential PET-MAD, first guess at the structure, which DFT may not use (3 atoms): 15 s on 4 vCPUs (Intel Xeon).", "r²SCAN single point, 4 runs (3 atoms): from 6 s (648 k-points, light settings) to 10 s (648 k-points, spin-polarised, light settings) on 4 vCPUs (AMD EPYC), summing to 31 s.", "r²SCAN relaxation (3 atoms, 9×9×9 k-mesh, 5 steps): 7 s on 4 vCPUs (AMD EPYC).", "r²SCAN relaxation (3 atoms, 3,840 k-points, 5 steps): 10 s on 16 vCPUs (AMD EPYC).", "r²SCAN single point with band energies (3 atoms, 900 k-points, bands at 258 k-points): 10 s on 4 vCPUs (AMD EPYC).", "Together these used 6.9 vCPU-minutes."]}}